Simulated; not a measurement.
{"formula": "Ba10Bi4O3", "space_group": "I4/mmm", "property": "surface energy and work function", "of": {"face": "(1 0 3)", "termination": "half a plane of Ba, with BaO at 0.44 Å beneath it as cut"}, "method": {"name": "r²SCAN+rVV10 on a slab", "program": "dft", "known_error": "In our r²SCAN tests, work functions were 0.2 eV too low on average and up to 0.7 (37 faces of 16 crystals), and five elements' mean surface energies within 21% of measurement; compounds' are untested."}, "notes": ["The surface stress is rough: in our test on one face of a metal, it went from 0.8 to 1.9 N/m with the mesh and the thickness.", "The cut leaves half of one plane on each side, and a face that ends in a whole plane can have very different values.", "The cut breaks 13.9 Ba–Bi (3.63 to 3.85 Å) and 4.3 Ba–O (2.69 to 3.02 Å) bonds per nm², for the two new faces together.", "The slab is bare and stoichiometric. A learned potential (PET-OMat) chose its cut and starting positions, from which r²SCAN+rVV10 relaxed it, with its middle held. A reconstruction may have been missed, and no other thickness was tried.", "The values leave out spin–orbit coupling."], "caution": "Some of these results are doubtful; see the notes after them.", "values": {"surface_energy_J_per_m2": 0.56, "work_function_eV": 2.24, "tensile_surface_stress_averaged_over_directions_N_per_m": 0.4, "outer_atoms_move_out_from_slab_middle_A": {"Ba": 0.0}}, "structure": {"cell": {"a": 5.371, "c": 39.875}, "sites": [["Ba", "4c", 0, 0.5, 0], ["Ba", "4e", 0, 0, 0.0681], ["Ba", "4e", 0, 0, 0.2129], ["Ba", "8g", 0, 0.5, 0.137], ["Bi", "4e", 0, 0, 0.3016], ["Bi", "4e", 0, 0, 0.4321], ["O", "2a", 0, 0, 0], ["O", "4e", 0, 0, 0.1371]], "relaxed_in": "r²SCAN+rVV10", "starting_structure": "a calculated one from the Alexandria database", "slab": {"atoms": 102, "thickness_A": 14.9, "surface_cell": {"a": 10.74, "b": 21.67, "gamma": 97.1}}}, "ground_state": {"method": "r²SCAN+rVV10", "program": "dft", "energy_above_hull_meV_per_atom": 20, "magnetic_order": "none"}, "notes_on_the_results": {"notes": ["Those differ slightly, which adds to the error of any difference between the runs, and can by itself fail a check.", "Another cut of this face gives 0.56 J/m², as the mean of its two sides."]}, "run_times": {"this_property": ["The learned potential PET-OMat, first guess at the structure, which DFT may not use (17 atoms): 10 s on 4 vCPUs (AMD EPYC).", "The learned potential PET-OMat, screening and relaxations of candidate slabs, 4 runs: from 3.2 min (at most 112 atoms, 1 face) to 7.6 min (at most 112 atoms, 12 faces) on 16 vCPUs (AMD EPYC), summing to 19 min.", "r²SCAN+rVV10 relaxation in a fixed cell (17 atoms, 49 k-points, cell with vacuum, 7 steps): 2.5 min on 16 vCPUs (AMD EPYC).", "r²SCAN+rVV10 single point (17 atoms, 121 k-points, cell with vacuum): 45 s on 16 vCPUs (AMD EPYC).", "r²SCAN+rVV10 single point, 11 runs: from 28 s (17 atoms, 121 k-points, cell with vacuum) to 5.5 min (68 atoms, 22 k-points, cell with vacuum) on 16 vCPUs (AMD EPYC), summing to 25 min.", "r²SCAN+rVV10 relaxation in a fixed cell, 6 runs (cell with vacuum): from 24 s (17 atoms, 49 k-points, 5 steps) to 12 min (102 atoms, 8 k-points, 10 steps) on 16 vCPUs (AMD EPYC), summing to 23 min.", "Together these used 19 vCPU-hours.", "These runs were for 7 cuts of its faces together."]}}